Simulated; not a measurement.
{"formula": "Sc5Ge3", "space_group": "P6_3/mcm", "property": "dilute substitutional solute", "of": {"solute": "Ga"}, "method": {"name": "r²SCAN supercell, relaxed in a fixed cell and corrected for its strain", "program": "dft", "known_error": "In pure non-magnetic metals, plain r²SCAN missed 22 measured heats of solution by 0.13 eV on average and up to 0.5, 32 changes of volume by 0.6 Å³ and up to 3.8, with transition metals' the worst, and 18 bindings with a vacancy by 0.07 eV and up to 0.2, and all three heats at saturation were 0.3 to 0.7 eV too high; no compound was checked."}, "notes": ["One atom of Ga took the place of one of Ge or Sc in a supercell of 48 atoms that repeats every 9.9 Å, and the atoms were relaxed in the fixed cell. Each of three unlike sites was calculated.", "No site between the atoms was calculated. Each relaxation kept its starting symmetry, so a lower form with less would have been missed. Zero-point motion and the entropy of vibrations are left out.", "An element's sites are numbered in the order in which the structure lists them."], "values": {"replaces": "Ge", "heat_of_solution_from_its_element_eV": -1.67, "chemical_potential_of_the_replaced_atom_for_that_heat_from_its_element_eV": -2.45, "heat_of_solution_at_saturation_eV": -0.06, "change_of_volume_Å3_per_solute_atom": 2.0}, "structure": {"cell": {"a": 7.936, "c": 5.902}, "sites": [["Sc", "4d", "1/3", "2/3", 0], ["Sc", "6g", 0.2412, 0, 0.25], ["Ge", "6g", 0.607, 0, 0.25]], "relaxed_in": "r²SCAN", "starting_structure": "a calculated one from the Materials Project"}, "ground_state": {"method": "r²SCAN", "program": "dft", "energy_above_hull_meV_per_atom": 0, "magnetic_order": "none"}, "notes_on_the_results": {"notes": ["Its heat of solution on Ge is −1.67 eV, counted from α-Ga (space group Cmce), so dissolving it gives off heat. That is for the growth of the host that favours the solute most, with a chemical potential, counted from the element at 0 K, of −2.45 eV for Ge, in equilibrium with elemental Sc. It would be 0.81 eV on Sc2 and 0.81 eV on Sc1, in the growth that favours each. So those differences aren't site preferences. In a growth in which the host is poorest in Ge, the Ga prefers the site of Ge to that of Sc2 by 3.33 eV. In a growth in which the host is poorest in Sc, the Ga prefers the site of Ge to that of Sc2 by 1.05 eV. At saturation the heat on Ge is −0.06 eV, with chemical potentials, counted from the elements at 0 K, of −1.56 eV for Ga and −2.40 eV for Ge, in equilibrium with solid Sc₁₀Ga₃Ge₃ (structure by analogy). That heat depends on how stable solid Sc₁₀Ga₃Ge₃ really is, for which only a predicted structure was used. With little or no cost even then, it may dissolve far beyond the dilute limit, or form a compound that isn't listed.", "Relaxing moves the nearest atoms: 9 Sc by under 0.01 Å on average. By the cell's stress and the host's bulk modulus, each atom of Ga would swell the crystal by 2.0 Å³, or 10% of a mean atom's volume. No moment was put on the solute."]}, "run_times": {"this_property": ["Choice of a supercell: 2 s on 16 vCPUs (AMD EPYC).", "r²SCAN single point (16 atoms, 525 k-points): 5 s on one H100 GPU.", "r²SCAN single point, 8 runs: from 83 s (16 atoms, 525 k-points) to 3.4 min (48 atoms, 175 k-points) on 16 vCPUs (AMD EPYC), summing to 17 min.", "r²SCAN relaxation in a fixed cell, 6 runs (48 atoms, 3×3×3 k-mesh): from 40 s (4 steps) to 94 s (8 steps) on 16 vCPUs (AMD EPYC), summing to 5.8 min.", "Together these used 6.1 vCPU-hours and 5 s of an H100.", "Its runs, timed or not, include those on the perfect crystal, but not any shared ones behind its elements' energies and its competing phases."]}}